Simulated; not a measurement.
{"formula": "MgMn3Pd4", "space_group": "Fmmm", "property": "electric field gradients and quadrupole couplings", "method": {"name": "r²SCAN", "program": "our DFT code", "known_error": "In our tests on 74 crystals, none a known magnet or with a U, 83 quadrupole couplings lay typically 10% from the measured ones, but small ones can be far off, and in four salts with nearly degenerate d orbitals Fe's Mössbauer splittings were mostly 1.6 to 3 times too large."}, "notes": ["The gradients are for atoms at rest. Vzz is the tensor's principal value of largest size. A coupling is the size of eQVzz/h, for the isotope's tabulated quadrupole moment Q (Stone, IAEA, INDC(NDS)-0833, 2021). A site's number counts its element's sites in the structure's order.", "The gradient at Pd is what is left of large parts that cancel. In our repeats of gradients over 0.3 × 10²¹ V/m² that passed our other checks, our DFT code's and VASP's sizes differed by over a quarter at 3 of 36 sites of Pd and 12 of 55 of Pt.", "The gradients are those of the magnetic state, whose order, uneven filling of the orbitals or slight distortion can give a site a gradient or an asymmetry that the structure's symmetry forbids. Where it makes a site's atoms differ, the largest is given. An NQR line leaves out the hyperfine field of that order, which would split it.", "The remaining notes are on the crystal's structure and ground state.", "r²SCAN can give a metal moments that are too large, or that the real one lacks, and can choose the wrong order.", "r²SCAN's large moments on Mn made several metals' volumes over 5% too large in our tests."], "caution": "Some of these results are doubtful; see the notes after them.", "values": {"sites": {"Mg": {"Vzz_1e21_V_per_m2": -0.3, "asymmetry": 0.45, "isotope": "25Mg", "quadrupole_coupling_size_MHz": 1.42, "highest_NQR_line_MHz": 0.411}, "Mn1": {"Vzz_1e21_V_per_m2": -1.22, "asymmetry": 0.64, "Vzz_axis": "along b", "isotope": "55Mn", "quadrupole_coupling_size_MHz": 9.76, "highest_NQR_line_MHz": 2.74}, "Mn2": {"Vzz_1e21_V_per_m2": -1.4, "asymmetry": 0.0, "Vzz_axis": "along b", "isotope": "55Mn", "quadrupole_coupling_size_MHz": 11.2, "highest_NQR_line_MHz": 3.36}, "Pd": {"Vzz_1e21_V_per_m2": 4.3, "asymmetry": 0.02, "isotope": "105Pd", "quadrupole_coupling_size_MHz": 68.6, "highest_NQR_line_MHz": 20.6}}}, "structure": {"cell": {"a": 5.828, "b": 7.078, "c": 11.622}, "sites": [["Mg", "4a", 0, 0, 0], ["Mn", "4b", 0, 0, 0.5], ["Mn", "8i", 0, 0, 0.2534], ["Pd", "16j", 0.25, 0.25, 0.1263]], "relaxed_in": "r²SCAN", "starting_structure": "a calculated one from the Alexandria database"}, "ground_state": {"method": "r²SCAN", "program": "our DFT code", "energy_above_hull_meV_per_atom": 21, "magnetic_order": "antiferromagnetic"}, "notes_on_the_results": {"notes": ["By Löwdin's projections, Mn1's d orbitals hold 5.43 electrons, and dxy + dx²−y² − (dxz + dyz)/2 − dz² is −0.01, with z along the axis of Vzz; Mn2's d orbitals hold 5.44 electrons, and dxy + dx²−y² − (dxz + dyz)/2 − dz² is −0.02, with z along the axis of Vzz. These counts move charge from anions to cations, so they compare only between sites with like neighbours, and to about 0.03 electron. A positive imbalance makes Vzz more positive, but uneven p orbitals, which aren't counted, often outweigh it.", "At Mg and Pd, a coarser mesh of k-points may change the gradient by up to a quarter, or by 0.04 × 10²¹ V/m² where it is small.", "The remaining notes are on the crystal's structure and ground state.", "The crystal's relaxation began in space group I4/mmm with 8 atoms in the primitive cell, and didn't keep that symmetry."]}, "run_times": {"this_property": ["Our DFT code, r²SCAN single point with electric field gradients, 2 runs (16 atoms, spin-polarised): 50 s (360 k-points) and 82 s (768 k-points) on 16 vCPUs (AMD EPYC).", "Our DFT code, r²SCAN single point (16 atoms, 360 k-points, spin-polarised): 55 s on 16 vCPUs (AMD EPYC).", "Together these used 50 vCPU-minutes."]}}